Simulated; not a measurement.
{"formula": "FePt2Cu", "space_group": "P4/mmm", "property": "plasma frequency and Fermi velocity", "method": {"name": "r²SCAN", "program": "The DFT code and BoltzTraP2 26.3.1", "known_error": "In our tests on 28 metals, its plasma frequencies missed the measured ones by 13% in the median and were mostly too high, most of all in the magnets Fe and FeSn, at 1.7 and 2.6 times the measured."}, "notes": ["BoltzTraP2 interpolated the bands from 355 irreducible k-points. The sums over the Fermi surface are at 300 K, without spin–orbit coupling. The plasma frequency is Drude's, unscreened. All electrons are taken to have one mean free path λ, which isn't calculated. Correlations that make electrons heavier are left out.", "These are the figures of the magnetic order that is given, and can change much with that order.", "The remaining notes are on the crystal's structure and ground state.", "A crystal with this formula and space group has been made, but this one began from another, predicted structure, and needn't have the same arrangement of atoms.", "r²SCAN puts the magnetic metals Cr, Fe and Co too low in energy beside many of their compounds, so one that has been made can seem unstable, most of all where that element is among its competing phases.", "r²SCAN can give a metal moments that are too large, or that the real one lacks, and can choose the wrong order."], "caution": "The crystal's structure or ground state is in some doubt; see the notes after the results.", "values": {"plasma_frequency_eV": 6.72, "rms_fermi_velocity_1e5_m_per_s": 6.75, "resistivity_times_mean_free_path_1e-16_ohm_m2": 8.3, "lowest_plasma_frequency_eV": 5.86, "highest_plasma_frequency_eV": 7.12, "resistivity_times_mean_free_path_along_best_axis_1e-16_ohm_m2": 6.95, "resistivity_times_mean_free_path_along_worst_axis_1e-16_ohm_m2": 13.6, "spin_polarisation_of_current_percent": 31}, "structure": {"cell": {"a": 2.762, "c": 7.179}, "sites": [["Fe", "1a", 0, 0, 0], ["Pt", "2h", 0.5, 0.5, 0.2495], ["Cu", "1b", 0, 0, 0.5]], "relaxed_in": "r²SCAN", "starting_structure": "a calculated one from the Alexandria database"}, "ground_state": {"method": "r²SCAN", "program": "dft", "energy_above_hull_meV_per_atom": 39, "magnetic_order": "ferromagnetic"}, "notes_on_the_results": {"notes": ["The plasma frequency is 7.12 eV in the ab plane and 5.86 along c, with a root mean square of 6.72.", "The resistivity times λ is 6.95 × 10⁻¹⁶ Ω m² in the ab plane and 13.6 along c, with a harmonic mean of 8.30.", "The mean plasma frequency is 5.44 eV for the majority spin and 3.95 eV for the minority spin, which add in squares. In these sums the two spins have 0.15 and 0.37 states per eV and atom, with root-mean-square velocities of 10.1 and 4.72 × 10⁵ m/s. With one relaxation time, the current's spin polarisation is 31%, in favour of the majority spin.", "The remaining notes are on the crystal's structure and ground state.", "The crystal lies 39 meV per atom above another structure of this formula, one from OQMD in space group I4/mmm."]}, "run_times": {"this_property": ["r²SCAN single point with band energies, 3 runs (4 atoms, 4,608 k-points, spin-polarised): from 19 s (bands at 355 k-points) to 22 s (bands at 140 k-points) on 16 vCPUs (Intel Xeon), summing to 60 s.", "BoltzTraP2, band interpolation and Boltzmann transport, 2 runs (4 atoms, 13 bands): 25 s (140 irreducible k-points) and 27 s (355 irreducible k-points) on 4 vCPUs (Intel Xeon).", "Together these used 19 vCPU-minutes."]}}